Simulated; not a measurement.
{"formula": "MgV5O10", "space_group": "P1", "property": "magnetocrystalline anisotropy and orbital moments", "method": {"name": "r²SCAN with spin–orbit coupling, by second variation with a local stand-in for r²SCAN's exchange–correlation kernel in the spins' response", "program": "dft", "known_error": "On insulators with first-row d³ or high-spin d⁵ ions in our tests, it missed the measured anisotropy by up to 0.35 meV per magnetic atom."}, "notes": ["The finest k-mesh has 1,960 points, with 104 empty bands and a smearing of 0.1 eV.", "An element's sites are numbered as they come in the structure.", "The remaining notes are on the crystal's structure and ground state.", "In our tests on oxides, the gap in r²SCAN with a U missed measured ones by 0.5 eV on average, and was about as often too wide as too narrow.", "r²SCAN+U can choose the wrong magnetic order, or give one to a crystal that really has none."], "caution": "Some of these results are doubtful; see the notes after them.", "structure": {"cell": {"a": 5.316, "b": 5.504, "c": 7.335, "alpha": 78.3, "beta": 69.64, "gamma": 61.1}, "sites": [["Mg", "1a", 0, 0, 0], ["V", "1a", 0.0191, 0.5008, 0.2272], ["V", "1a", 0.2386, 0.4867, 0.7953], ["V", "1a", 0.3322, 0.0236, 0.5904], ["V", "1a", 0.6086, 0.5489, 0.0036], ["V", "1a", 0.9193, -0.0117, 0.4194], ["O", "1a", 0.1071, 0.7933, 0.597], ["O", "1a", 0.1398, 0.2174, 0.4094], ["O", "1a", 0.2136, 0.738, 0.1987], ["O", "1a", 0.4001, 0.3196, 0.9875], ["O", "1a", 0.4027, 0.7655, 0.8078], ["O", "1a", 0.5335, 0.2205, 0.5964], ["O", "1a", 0.7129, 0.7998, 0.4122], ["O", "1a", 0.8109, 0.284, 0.2011], ["O", "1a", 0.8707, 0.7199, 0.0015], ["O", "1a", 1.002, 0.3113, 0.8047]], "relaxed_in": "r²SCAN+U (U = 1 eV on V)", "starting_structure": "a calculated one from the Materials Project"}, "values": {"anisotropy_constant_MJ_per_m3": null}, "ground_state": {"method": "r²SCAN+U", "program": "dft", "energy_above_hull_meV_per_atom": 91, "magnetic_order": "ferromagnetic"}, "notes_on_the_results": {"notes": ["None of the figures below is given as a value, since r²SCAN loses the gap that the crystal has in its ground state.", "Spin–orbit coupling is added to the collinear state by second variation. In r²SCAN the spin moments within atomic spheres are V1 1.21, V2 0.88, V3 1.03, V4 1.45, V5 0.90, O1 −0.08, O2 −0.10, O4 −0.07 μB. This calculation leaves out the U, so its moments and gap differ from the ground state's. The net spin moment gives μ₀M = 0.46 T.", "The easiest direction comes out as [1 0.21 −0.25]. Spins along [−0.69 1 0.60] cost 0.0047 meV per magnetic atom more, and along [−0.62 1 −0.77], the hardest, 0.0179. The barrier between the first two is K = 0.0215 MJ/m³, to within about 0.0019 from the k-points and their smearing.", "Orbital moments within atomic spheres, in second variation, with the spins along [1 0.21 −0.25] and then along [−0.69 1 0.60], and positive where parallel to the atom's spin: V1 −0.028 and −0.017; V2 −0.022 and −0.021; V3 −0.023 and −0.017; V4 −0.024 and −0.031; V5 −0.020 and −0.021 μB.", "The remaining notes are on the crystal's structure and ground state.", "Another structure of this formula, one from the Materials Project in space group P1 too but with its atoms arranged differently, lies 14 meV per atom below the crystal."]}, "run_times": {"this_property": ["r²SCAN single point with force-theorem magnetic anisotropy, 3 runs (16 atoms, spin-polarised): from 69 s (100 k-points) to 13 min (245 k-points, 1,960-point k-mesh for the non-self-consistent bands) on 16 vCPUs (AMD EPYC), summing to 16 min.", "pymatgen, Ewald sums of magnetic dipoles: 2 s on 4 vCPUs (AMD EPYC).", "Together these used 4.3 vCPU-hours."]}}